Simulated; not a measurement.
{"formula": "Rb2NaCrF6", "space_group": "Fm-3m", "property": "electronic permittivity and Born charges", "method": {"name": "HSE06 perturbation theory, with the ions held, on the structure from r²SCAN+U (U = 1 eV on Cr), in its magnetic order", "program": "dft", "known_error": "In our tests of HSE06 on 15 magnetic insulators, beside four in which it gave no value or didn't finish, the electronic permittivity was typically 6% from the measured one, and no crystal's mean error was much over 10%, except in two compounds of Eu, whose values were 20 and 51% too high."}, "notes": ["The indices and the reflectance, at normal incidence, hold well below the gap and above the vibrations, and the polarisability is by Clausius and Mossotti's relation.", "Tensors have x along a and y in the plane of a and b, and a Born tensor is that of the atom at its site's listed position, with a row for each direction of the field.", "The structure's stability wasn't tested in HSE06.", "The remaining notes are on the crystal's structure and ground state.", "In our tests on five chlorides and bromides, the gap in r²SCAN with a U was up to 1.5 eV too narrow. We have tested no fluoride, whose gap may be several eV too narrow.", "r²SCAN+U can choose the wrong magnetic order, or give one to a crystal that really has none."], "caution": "The crystal's structure or ground state is in some doubt; see the notes after the results.", "structure": {"cell": {"a": 8.398}, "sites": [["Rb", "8c", 0.25, 0.25, 0.25], ["Na", "4a", 0, 0, 0], ["Cr", "4b", 0.5, 0.5, 0.5], ["F", "24e", 0.2712, 0, 0]], "relaxed_in": "r²SCAN+U (U = 1 eV on Cr)", "starting_structure": "a measured one from the Crystallography Open Database"}, "values": {"electronic_permittivity": 2.14, "refractive_index": 1.46, "principal_refractive_indices": [1.463, 1.463, 1.463], "birefringence": 0.0, "reflectance_below_the_gap": 0.035, "electronic_polarisability_Å3_per_formula_unit": 9.74, "electronic_permittivity_tensor": [[2.14, 0, 0], [0, 2.14, 0], [0, 0, 2.14]], "born_charges_e": [{"site": "Rb", "mean": 1.24}, {"site": "Na", "mean": 1.2}, {"site": "Cr", "mean": 2.85}, {"site": "F", "mean": -1.09, "tensor": [[-1.56, 0, 0], [0, -0.85, 0], [0, 0, -0.85]]}]}, "ground_state": {"method": "r²SCAN+U", "program": "dft", "energy_above_hull_meV_per_atom": 0, "magnetic_order": "ferromagnetic", "kind_of_order_is_decided_in_this_method": false}, "notes_on_the_results": {"notes": ["The remaining notes are on the crystal's structure and ground state.", "The magnetic order is undecided, since the lowest states are too close to rank with confidence.", "The gap depends on the order: in r²SCAN+U and on the same k-points, another state, with opposed spins and no net moment, has a gap that is 0.07 eV wider."]}, "run_times": {"this_property": ["HSE06 single point (10 atoms, 16 k-points, spin-polarised): 9 s on 16 vCPUs (AMD EPYC).", "HSE06 DFPT permittivity and Born charges with their ground state (10 atoms, 16 k-points, further k-points of its own for the field's response, spin-polarised): 69 s on 16 vCPUs (AMD EPYC).", "Together these used 21 vCPU-minutes."]}}